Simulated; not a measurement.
{"formula": "Fe4Co8AlSi3", "space_group": "R-3m", "property": "magnetic moments under pressure", "method": {"name": "r²SCAN, from cells of slightly less and more volume with the shape and atoms relaxed, at 0 K", "program": "dft", "known_error": "In our tests of r²SCAN on three strongly magnetic metals, the net moment's fall with pressure was within 12% of the measured one in two of them, but three times too small in YFe₂, and in 29 crystals whose d ln m/d ln V was 1 or more, another meta-GGA found no magnetic order in half, and typically differed by a factor of two in the rest."}, "notes": ["The remaining notes are on the crystal's structure and ground state.", "r²SCAN can give a metal moments that are too large, or that the real one lacks, and can choose the wrong order."], "structure": {"cell": {"a": 3.97, "c": 38.879}, "sites": [["Fe", "6c", 0, 0, 0.1253], ["Fe", "6c", 0, 0, 0.375], ["Co", "6c", 0, 0, 0.0641], ["Co", "6c", 0, 0, 0.1875], ["Co", "6c", 0, 0, 0.3113], ["Co", "6c", 0, 0, 0.438], ["Al", "3a", 0, 0, 0], ["Si", "3b", 0, 0, 0.5], ["Si", "6c", 0, 0, 0.2499]], "relaxed_in": "r²SCAN", "starting_structure": "a guess, made by putting other elements into another crystal's structure, and relaxing or resizing it with learned potentials"}, "values": {"log_moment_slope_with_log_volume": 0.28, "hydrostatic_bulk_modulus_GPa": 226}, "ground_state": {"method": "r²SCAN", "program": "dft", "energy_above_hull_meV_per_atom": 0, "magnetic_order": "ferromagnetic"}, "notes_on_the_results": {"notes": ["With 2% less and more volume (steps of 0.02 in ln V), and the shape and atoms relaxed, in the same magnetic order, the pressure changes by +4.71 and −4.31 GPa, which is a bulk modulus of 226 GPa. Each 1% of volume changes a by 0.33% and c by 0.34%.", "The integral of the spin density's size, which is 1.60 μB per atom, changes by −0.55% when squeezed and by +0.55% when stretched, so d ln m/d ln V is 0.28. The net moment changes by −0.005 and 0.000 μB per formula unit."]}, "run_times": {"this_property": ["r²SCAN relaxation in a fixed cell, 5 runs (16 atoms, 675 k-points, spin-polarised): from 18 s (1 step) to 50 s (3 steps) on 16 vCPUs, summing to 2.5 min."]}}